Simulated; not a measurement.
{"formula": "Na2PbMnBr6", "space_group": "R3", "property": "relaxed structure and formation energy", "method": {"name": "r²SCAN+U+rVV10 (U = 1.7 eV on Mn)", "program": "dft", "known_error": "On oxides and halides with a U in our tests, it missed measured formation enthalpies by 0.03 eV per atom and volumes by 2% on average. Its competing phases and elements may have used any of our builds. Put on one zero, their energies agreed within 0.13 meV per atom in nine of ten, but about one magnetic run in fifty ended in another state."}, "notes": ["A learned potential took the relaxation's first steps, and DFT finished it. No distortion of lower symmetry was looked for, except any that an order of spins or orbitals brings, so the crystal may be unstable against one.", "The values with spin–orbit coupling rest on a further run, with no atom moved and the spins started along c. All the others leave it out. In our tests on four compounds of Pb, formation energies lay 0.12 eV per atom below measured enthalpies on average without the coupling, and 0.03 below with it.", "The hull is built from a list of measured and predicted phases of these elements, in the same method. Most of those were relaxed by a learned potential and then loosely by DFT, which in a few left the potential's cell as it was.", "The energies of the metals with a U, and of O₂, F₂ and Cl₂, each have a shift that is fitted to measured formation enthalpies.", "A label such as Na1 counts that element's sites, in the structure's order.", "The formation energy is relative to bcc Na, fcc Pb, Mn's fitted energy and solid Br₂.", "Our list of phases has no other structure of this formula, so none was compared.", "Its gap is called direct or indirect in the zone of the magnetic cell, which is twice as large as the crystal's primitive cell and folds its bands.", "In our tests on five chlorides and bromides, the gap in r²SCAN with a U was up to 1.5 eV too narrow.", "With spin–orbit coupling a gap in r²SCAN+U+rVV10 is usually too narrow, so it needn't be nearer the real one than the gap without.", "r²SCAN+U+rVV10 can choose the wrong magnetic order, or give one to a crystal that really has none."], "structure": {"cell": {"a": 7.235, "c": 19.61}, "sites": [["Na", "3a", 0, 0, 0], ["Na", "3a", 0, 0, 0.4922], ["Pb", "3a", 0, 0, 0.1925], ["Mn", "3a", 0, 0, 0.6876], ["Br", "9b", 0.0085, 0.3611, 0.4253], ["Br", "9b", 0.0362, 0.6625, 0.2663]], "relaxed_in": "r²SCAN+U+rVV10 (U = 1.7 eV on Mn)", "before_relaxation": {"source": "a calculated one from the Alexandria database", "space_group": "R3", "cell": {"a": 7.377, "c": 19.834}, "sites": [["Na", "3a", 0, 0, 0], ["Na", "3a", 0, 0, 0.4933], ["Pb", "3a", 0, 0, 0.196], ["Mn", "3a", 0, 0, 0.6921], ["Br", "9b", 0.0109, 0.3708, 0.4289], ["Br", "9b", 0.0463, 0.6732, 0.2713]]}}, "values": {"formation_energy_eV_per_atom": -1.375, "energy_above_hull_meV_per_atom": 39, "band_gap_eV": 3.7, "gap_is_direct": false, "least_direct_gap_eV": 3.76, "density_g_per_cm3": 4.41, "volume_Å3_per_atom": 29.63, "magnetic_order": "antiferromagnetic", "kind_of_order_is_decided_in_this_method": true, "net_moment_μB_per_formula_unit": 0.0, "formation_energy_with_spin_orbit_eV_per_atom": -1.344, "band_gap_with_spin_orbit_eV": 3.03, "dimensions_of_bonding": 3, "is_polar": true, "nearest_neighbours_Å": {"Mn–Br": 2.67, "Na–Br": 2.86, "Pb–Br": 2.96}, "neighbours": {"Na1": "6 Br (3 at 2.86 and 3 at 2.99 Å) [NaBr₆ octahedron, angles 80 to 101°]", "Na2": "6 Br (3 at 2.90 and 3 at 3.00 Å) [NaBr₆ octahedron, angles 76 to 101°]", "Pb": "6 Br (3 at 2.96 and 3 at 3.09 Å) [PbBr₆ octahedron, angles 84 to 98°]", "Mn": "6 Br (3 at 2.67 and 3 at 2.75 Å) [MnBr₆ octahedron, angles 85 to 95°]", "Br1": "1 Mn at 2.67 Å, 2 Na at 2.90 and 2.99 Å and 1 Pb at 3.09 Å", "Br2": "1 Mn at 2.75 Å, 2 Na at 2.86 and 3.00 Å and 1 Pb at 2.96 Å"}, "shortest_distances_of_other_pairs_Å": {"Na–Pb": 3.78, "Na–Mn": 3.83}, "lowest_mixture_of_other_formulas": [{"formula": "NaBr", "space_group": "Fm-3m", "share_of_atoms": 0.4, "formation_energy_eV_per_atom": -1.8, "structure_is_from": "the Materials Project"}, {"formula": "MnBr2", "space_group": "P-3m1", "share_of_atoms": 0.3, "formation_energy_eV_per_atom": -1.259, "structure_is_from": "the Materials Project"}, {"formula": "PbBr2", "space_group": "Pnma", "share_of_atoms": 0.3, "formation_energy_eV_per_atom": -1.055, "structure_is_from": "the Materials Project"}], "energy_above_that_mixture_meV_per_atom": 39}, "notes_on_the_results": {"notes": ["Through its 6 Br, Na1 shares a face with 1 Pb, edges with 3 Mn, and corners with 6 Na (Na–Br–Na 125 to 134°) and 3 Pb. Through its 6 Br, Na2 shares a face with 1 Mn, edges with 3 Pb, and corners with 6 Na (Na–Br–Na 125 to 134°) and 3 Mn. Through its 6 Br, Pb shares a face with 1 Na, edges with 3 Na, and corners with 3 Na and 6 Mn. Through its 6 Br, Mn shares a face with 1 Na, edges with 3 Na, and corners with 3 Na and 6 Pb.", "The spins lie 7.2 Å or more apart and hardly couple, so they would be paramagnetic at all but the lowest temperatures.", "Occupations of the d shells' natural orbitals, out of 1 for each spin, with U = 1.7 eV on Mn: Mn, majority 1.00 × 3, 0.99 × 2 and minority 0.09 × 2, 0.02 × 3."]}, "run_times": {"relaxation_and_ground_state": ["The learned potential PET-OMat, first guess at the structure, which DFT may not use (10 atoms): 5 s on 4 vCPUs (AMD EPYC).", "r²SCAN+U+rVV10 single point, 3 runs (10 atoms, spin-polarised): from 8 s (50 k-points, light settings) to 16 s (4×4×4 k-mesh, light settings) on 4 vCPUs, summing to 36 s.", "r²SCAN+U+rVV10 single point, 6 runs (spin-polarised): from 5 s (20 atoms, 25 k-points, light settings) to 71 s (20 atoms, 100 k-points) on 16 vCPUs (Intel Xeon), summing to 2.0 min.", "r²SCAN+U+rVV10 relaxation (10 atoms, 50 k-points, spin-polarised, 6 steps): 11 s on 16 vCPUs (Intel Xeon).", "r²SCAN+U+rVV10 single point with band energies, 4 runs (20 atoms, spin-polarised): from 10 s (12 k-points, bands at 11 k-points) to 90 s (100 k-points, bands at 89 k-points) on 16 vCPUs, summing to 3.2 min.", "r²SCAN+U+rVV10+SOC single point with band energies, 2 runs (20 atoms, 12 k-points): 56 s (with a search for the band edges over many further k-points) and 57 s (bands at 11 k-points) on 16 vCPUs (Intel Xeon).", "Together these used 2.0 vCPU-hours."]}}